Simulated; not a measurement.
{"formula": "Sr2SnSbAs", "space_group": "P2_1/m", "property": "surface energy and band edges", "of": {"face": "(1 0 -1)", "termination": "Sn, with Sb at 1.07 Å beneath it as cut"}, "method": {"name": "r²SCAN+rVV10 on a slab, with HSE06 for the band edges that are marked so", "program": "dft", "known_error": "In our tests on ten faces, ionisation energies were on average 0.4 eV off in HSE06 and 0.8 in r²SCAN, and up to 1.1 and 1.7 too low (MgO), and seven faces' affinities 0.3 and 0.4 eV off on average, and up to 0.9 and 1.2; the surface energy is untested."}, "notes": ["The cut breaks 7.8 Sr–Sn (3.47 Å), 3.9 Sn–As (2.71 Å) and 3.9 Sr–Sb (3.54 Å) bonds per nm², for the two new faces together.", "The slab is bare and stoichiometric. A learned potential (PET-OMat) chose its cut and starting positions, from which r²SCAN+rVV10 relaxed it, with its middle held. A reconstruction may have been missed.", "The values leave out spin–orbit coupling.", "The remaining notes are on the crystal's structure and ground state.", "Without spin–orbit coupling, a narrow gap in r²SCAN+rVV10 of a compound of Sb, Te, Hg or Tl can be too wide as well as too narrow."], "caution": "Some of these results are doubtful; see the notes after them.", "structure": {"cell": {"a": 7.05, "b": 4.49, "c": 11.239, "beta": 107.03}, "sites": [["Sr", "2e", 0.1617, 0.25, 0.379], ["Sr", "2e", 0.7778, 0.25, 0.019], ["Sn", "2e", 0.3398, 0.25, 0.7783], ["Sb", "2e", 0.6613, 0.25, 0.3838], ["As", "2e", 0.9781, 0.25, 0.8165]], "relaxed_in": "r²SCAN+rVV10", "starting_structure": "a calculated one from the Alexandria database", "slab": {"atoms": 30, "thickness_A": 20.0, "surface_cell": {"a": 4.49, "b": 11.38, "gamma": 90.0}}}, "values": {"surface_energy_J_per_m2": 0.51, "ionisation_energy_eV": 3.73, "electron_affinity_eV": 3.21, "ionisation_energy_hse06_eV": 3.8, "electron_affinity_hse06_eV": 3.08, "gap_at_face_eV": 0.52, "tensile_surface_stress_averaged_over_directions_N_per_m": 0.1, "outer_atoms_move_out_from_slab_middle_A": {"Sn": -1.3}}, "ground_state": {"method": "r²SCAN+rVV10", "program": "dft", "energy_above_hull_meV_per_atom": 70, "magnetic_order": "none"}, "notes_on_the_results": {"notes": ["Relaxing forms new Sn–As bonds of 2.95 Å in place of severed ones.", "It moves Sn atoms by up to 1.3 Å, so the values are of a face that has rearranged, and may no longer end as it was cut.", "The surface stress isn't converged with thickness: a thinner slab gives 0.3 N/m.", "Another cut of this face gives 0.45 J/m²."]}, "run_times": {"this_property": ["The learned potential PET-OMat, first guess at the structure, which DFT may not use (10 atoms): 8 s on 4 vCPUs (Intel Xeon).", "The learned potential PET-OMat, screening and relaxations of candidate slabs, 3 runs (at most 128 atoms): from 23 s (1 face) to 3.4 min (14 faces) on 16 vCPUs (AMD EPYC), summing to 4.6 min.", "r²SCAN+rVV10 relaxation in a fixed cell, 8 runs (cell with vacuum): from 8 s (10 atoms, 20 k-points, 6 steps) to 27 s (30 atoms, 10 k-points, 5 steps) on 16 vCPUs, summing to 2.7 min.", "r²SCAN+rVV10 single point, 9 runs: from 8 s (10 atoms, 126 k-points) to 28 s (30 atoms, 21 k-points, cell with vacuum) on 16 vCPUs, summing to 2.2 min.", "r²SCAN+rVV10 single point, 6 runs: from 19 s (10 atoms, 12 k-points, cell with vacuum) to 51 s (20 atoms, 8 k-points, cell with vacuum) on 4 vCPUs (Intel Xeon), summing to 3.1 min.", "r²SCAN+rVV10 single point with band energies, 4 runs (cell with vacuum): from 24 s (20 atoms, 28 k-points, bands at 26 k-points) to 91 s (30 atoms, 21 k-points, bands at 21 k-points) on 16 vCPUs, summing to 3.6 min.", "r²SCAN+rVV10 single point with band energies, 2 runs (10 atoms, bands at 1 k-point): 13 s (50 k-points) and 17 s (60 k-points) on 4 vCPUs (Intel Xeon).", "HSE06 single point with band energies (10 atoms, 50 k-points, bands at 9 k-points): 26 s on 16 vCPUs (AMD EPYC).", "HSE06 single point, 4 runs (cell with vacuum): from 19 s (10 atoms, 12 k-points) to 1.8 min (20 atoms, 8 k-points) on 16 vCPUs, summing to 4.0 min.", "Together these used 4.9 vCPU-hours.", "These runs were for 4 cuts of its faces together."]}}